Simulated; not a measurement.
{"material": "amorphous SiO₂/largely crystalline HfO₂ with an oxide layer of 75% Cs and 25% Ga", "family": "dipole layers between amorphous silica and largely crystalline hafnia", "design": {"dopant": "Ga", "codopant": "Cs", "share": 75}, "added_cations_1e14_per_cm2": {"Cs": 5.44, "Ga": 1.81}, "method": "Learned potentials made this structure. NEP89 quenched the two films, and PET-MAD relaxed them, and then, with every mass set to 25 u, melted the middle of the stack at 5000 K, held it at 3200 K for 4.5 ps, cooled it to 1400 K in 9 ps and then to 100 K, and relaxed it. r²SCAN at 500 eV (PAW, Γ point, dipole correction) then relaxed it for up to 12 steps, towards 0.12 eV/Å. Atoms tagged 0 stayed where the potentials put them, and those tagged 2 moved as one body. The undoped stacks' and crystalline oxides' values were calculated beforehand in the DFT code, with the same PAW files. A threshold shift is the vacuum step of a blank, which is the same stack with a layer of HfO₂, less this stack's.", "check_against_measurements": "This method missed its check: for six elements, differences between mean shifts were 0.32 V off, where 0.25 was allowed and predicting no change gives 0.44. That supports a large change's direction, and not its size. The other quantities are unchecked. No measured shift was compared for Cs. No measured shift was compared for Ga.", "limits": "There is no silicon channel, gate metal or fixed charge, and the layer was put at the interface by hand. The potentials have no explicit long-range electrostatics. PET-MAD's energies favour large dipoles more than r²SCAN's do, so it probably exaggerates differences between layers. The slab's free faces can set its gap. The melt's height is fixed by an assumed volume for each oxide, which the added thickness mostly repeats.", "note": "This is one small glass. Its step scatters from glass to glass by 0.6 to 1.2 V, depending on the layer, so only the mean of many is a prediction. A state's shares are as the DFT code divides it among the atoms, and another division would give other shares.", "zero_of_the_shifts": "The blank only adds HfO₂ to HfO₂, which should shift nothing, yet its vacuum step lies 0.26 ± 0.05 V from that of the stack with no layer, for an unknown cause. So the zero of these shifts is unsure by about that much, and those from the blank were mostly more negative than the measured ones.", "threshold_shift_of_all_cells_V": {"mean": -1.679, "standard_error": 0.126, "cells": 123, "mean_from_the_stack_with_no_layer": -1.419}, "r2SCAN": {"vacuum_step_hafnia_less_silica_eV": 0.421, "slab_gap_eV": 3.794, "highest_filled_state_shares": {"O": 0.9, "Si": 0.0, "Hf": 0.06, "Cs": 0.04, "Ga": 0.0}, "lowest_empty_state_shares": {"O": 0.63, "Si": 0.16, "Hf": 0.12, "Cs": 0.06, "Ga": 0.03}, "threshold_shift_V": -1.759, "largest_force_left_eV_per_angstrom": 0.563, "dopants": {"Cs": {"effective_coordination_number": 7.13, "oxygen_bond_angstrom": 3.162, "share_of_its_oxygens_on_Si": 0.52, "share_of_its_oxygens_on_Hf": 0.6}, "Ga": {"effective_coordination_number": 3.83, "oxygen_bond_angstrom": 1.828, "share_of_its_oxygens_on_Si": 0.38, "share_of_its_oxygens_on_Hf": 0.62}}, "Si_O_Si_bridges": 43, "oxygens_on_one_Si": 10, "O_O_bonds": 0}, "structure_from_the_learned_potentials": {"cell_angstrom": [10.5, 10.5, 30.0], "elements": "O Si O O O O Si O O O Si O O O Si O O Si O Si O Si O O O Si O Si Si O Si Si O O O O Si O O O O O Si O O O O O Si Si Si Si O O O O O O O O Si O O Si Si Si O O Si O Si O Hf O O O Hf Hf Hf O O O Hf Hf O O O Hf Hf O O Hf O O O O Hf O O Hf Hf Hf O O O O O O Hf O Hf O O O O O Hf O Hf Hf O Hf O Hf O O O O O O Hf O Hf O O O O O Hf Hf O O O O Cs O Cs Cs Cs O Ga O O Ga O Cs O Cs", "tags": "10101111011001011011101010001011110111000010000100101010010000010110110022222221112212211212111112211222112221112121212121212121221122121211121111111111111111", "positions_angstrom": [[9.641, 5.99, 12.817], [9.276, 6.598, 8.73], [2.681, 0.339, 11.09], [2.996, 5.014, 5.013], [6.777, 3.132, 10.231], [8.929, 9.727, 11.863], [1.886, 6.004, 16.511], [8.984, 1.94, 12.503], [1.563, 6.036, 6.744], [8.656, 6.564, 10.231], [0.082, 2.212, 12.683], [9.256, 2.443, 7.298], [2.486, 1.594, 8.738], [0.174, 3.33, 13.832], [8.118, 1.306, 7.187], [6.963, 0.762, 11.203], [3.002, 5.347, 12.983], [5.619, 5.34, 8.284], [4.885, 1.254, 9.924], [3.401, 0.645, 9.705], [10.083, 4.639, 10.697], [3.418, 9.474, 7.267], [3.418, 0.075, 13.526], [8.483, 7.932, 8.212], [7.676, 0.005, 13.736], [4.455, 5.193, 5.716], [5.246, 6.572, 5.354], [1.819, 4.564, 6.081], [0.357, 3.878, 15.385], [4.248, 5.209, 7.374], [2.537, 1.019, 12.58], [0.85, 3.733, 10.215], [1.059, 5.373, 15.235], [2.938, 2.575, 12.575], [0.328, 7.123, 8.677], [7.539, 7.788, 13.325], [8.143, 0.611, 12.269], [2.345, 4.24, 10.619], [0.644, 3.569, 8.585], [4.739, 2.2, 7.43], [10.146, 8.079, 6.303], [4.772, 8.794, 6.692], [8.49, 9.086, 13.35], [6.522, 4.073, 7.765], [7.016, 1.912, 6.153], [3.622, 9.763, 8.87], [6.17, 6.789, 7.812], [4.891, 3.977, 11.861], [5.922, 2.996, 6.674], [5.887, 7.631, 6.439], [6.457, 1.607, 9.923], [8.675, 8.676, 6.786], [0.978, 0.912, 13.095], [8.685, 10.321, 6.835], [0.581, 2.425, 11.138], [0.257, 4.085, 5.978], [2.465, 3.141, 6.602], [9.792, 8.625, 14.162], [2.119, 8.528, 7.12], [7.323, 1.287, 8.602], [10.026, 3.853, 7.431], [3.101, 0.407, 6.534], [5.366, 3.873, 5.414], [6.159, 4.38, 11.011], [0.922, 7.451, 7.183], [8.957, 5.514, 11.462], [7.432, 4.985, 11.817], [9.201, 5.213, 7.832], [3.234, 4.119, 12.069], [5.59, 5.432, 9.88], [3.167, 1.871, 7.282], [7.318, 8.254, 5.949], [9.68, 2.363, 23.457], [8.325, 9.366, 24.918], [3.074, 5.862, 24.927], [8.325, 5.862, 24.919], [9.693, 5.861, 23.45], [7.023, 4.11, 24.556], [9.692, 9.364, 23.449], [9.654, 5.998, 21.337], [9.545, 2.382, 21.342], [4.898, 4.21, 19.518], [1.778, 7.612, 24.557], [7.03, 7.613, 24.549], [1.899, 5.67, 20.823], [8.266, 0.626, 22.967], [5.875, 2.365, 24.985], [0.406, 6.263, 19.634], [8.834, 5.544, 17.456], [3.016, 4.105, 22.976], [6.899, 5.504, 17.869], [1.77, 0.614, 24.564], [8.627, 6.771, 15.952], [4.188, 9.099, 21.372], [4.383, 5.935, 21.289], [9.124, 0.604, 18.887], [3.067, 7.488, 20.804], [0.622, 2.363, 24.987], [5.545, 4.11, 23.172], [3.899, 0.448, 15.414], [3.262, 4.15, 20.757], [4.44, 5.863, 23.455], [0.297, 4.11, 23.174], [5.885, 5.868, 24.977], [9.14, 9.373, 21.241], [9.615, 4.554, 19.159], [3.029, 7.615, 22.973], [5.544, 0.617, 23.173], [4.428, 2.364, 23.464], [7.324, 2.782, 19.964], [5.432, 2.159, 19.731], [4.724, 2.048, 17.96], [5.886, 9.361, 24.979], [4.977, 9.414, 16.146], [5.555, 7.614, 23.161], [7.198, 5.684, 20.751], [7.023, 0.616, 24.556], [1.452, 8.004, 19.762], [4.44, 9.364, 23.457], [8.444, 0.775, 20.589], [3.066, 2.366, 24.945], [8.272, 7.577, 20.8], [8.267, 4.104, 22.968], [5.74, 6.023, 19.408], [0.633, 5.866, 24.981], [2.551, 10.344, 16.666], [3.074, 9.366, 24.929], [4.207, 2.39, 21.302], [0.296, 0.617, 23.174], [3.015, 0.626, 22.978], [3.066, 3.096, 17.26], [2.476, 7.483, 16.321], [1.772, 4.11, 24.563], [8.317, 2.365, 24.936], [6.526, 8.022, 19.904], [0.307, 7.613, 23.164], [2.394, 3.288, 19.204], [8.28, 7.615, 22.963], [8.559, 4.113, 20.784], [3.636, 8.799, 17.441], [4.164, 10.03, 18.881], [0.632, 9.36, 24.98], [3.145, 5.038, 16.899], [6.434, 0.423, 20.301], [10.29, 9.296, 17.034], [9.147, 7.194, 19.011], [6.155, 8.35, 10.639], [7.586, 1.721, 16.642], [1.691, 7.788, 12.441], [4.104, 7.267, 18.966], [9.006, 6.882, 14.25], [0.697, 6.019, 17.648], [1.301, 2.917, 16.272], [5.394, 9.453, 20.054], [9.406, 4.087, 16.115], [5.282, 5.931, 14.829], [4.027, 2.353, 15.566], [1.589, 0.598, 20.263]]}, "structure_after_r2SCAN": {"cell_angstrom": [10.5, 10.5, 30.0], "elements": "O Si O O O O Si O O O Si O O O Si O O Si O Si O Si O O O Si O Si Si O Si Si O O O O Si O O O O O Si O O O O O Si Si Si Si O O O O O O O O Si O O Si Si Si O O Si O Si O Hf O O O Hf Hf Hf O O O Hf Hf O O O Hf Hf O O Hf O O O O Hf O O Hf Hf Hf O O O O O O Hf O Hf O O O O O Hf O Hf Hf O Hf O Hf O O O O O O Hf O Hf O O O O O Hf Hf O O O O Cs O Cs Cs Cs O Ga O O Ga O Cs O Cs", "tags": "10101111011001011011101010001011110111000010000100101010010000010110110022222221112212211212111112211222112221112121212121212121221122121211121111111111111111", "positions_angstrom": [[9.464, 5.966, 12.87], [9.276, 6.598, 8.73], [2.815, 0.218, 11.114], [2.996, 5.014, 5.013], [6.823, 2.976, 10.367], [8.575, 9.123, 12.002], [1.62, 5.223, 16.591], [9.005, 1.296, 12.348], [1.563, 6.036, 6.744], [8.679, 6.453, 10.219], [0.05, 1.76, 12.534], [9.256, 2.443, 7.298], [2.486, 1.594, 8.738], [0.011, 2.853, 13.703], [8.118, 1.306, 7.187], [6.894, 0.401, 11.039], [2.934, 5.155, 13.016], [5.619, 5.34, 8.284], [4.858, 1.322, 9.89], [3.409, 0.641, 9.71], [10.038, 4.462, 10.818], [3.418, 9.474, 7.267], [3.555, -0.209, 13.55], [8.483, 7.932, 8.212], [7.249, -0.282, 13.648], [4.455, 5.193, 5.716], [5.246, 6.572, 5.354], [1.819, 4.564, 6.081], [0.112, 3.265, 15.294], [4.248, 5.209, 7.374], [2.663, 0.79, 12.663], [0.778, 3.574, 10.243], [0.896, 4.715, 15.219], [2.942, 2.379, 12.606], [0.328, 7.123, 8.677], [7.034, 7.411, 13.524], [7.964, 0.124, 12.191], [2.277, 4.038, 10.665], [0.644, 3.569, 8.585], [4.739, 2.2, 7.43], [10.146, 8.079, 6.303], [4.772, 8.794, 6.692], [7.982, 8.711, 13.517], [6.522, 4.073, 7.765], [7.016, 1.912, 6.153], [3.622, 9.763, 8.87], [6.17, 6.789, 7.812], [4.833, 3.864, 11.838], [5.922, 2.996, 6.674], [5.887, 7.631, 6.439], [6.451, 1.489, 9.929], [8.675, 8.676, 6.786], [1.064, 0.569, 12.982], [8.685, 10.321, 6.835], [0.501, 2.17, 11.015], [0.257, 4.085, 5.978], [2.465, 3.141, 6.602], [9.177, 8.329, 14.514], [2.119, 8.528, 7.12], [7.323, 1.287, 8.602], [10.026, 3.853, 7.431], [3.101, 0.407, 6.534], [5.366, 3.873, 5.414], [6.128, 4.261, 11.019], [0.922, 7.451, 7.183], [8.91, 5.425, 11.474], [7.375, 4.914, 11.817], [9.201, 5.213, 7.832], [3.171, 3.93, 12.09], [5.573, 5.318, 9.877], [3.167, 1.871, 7.282], [7.318, 8.254, 5.949], [9.272, 1.095, 23.344], [7.917, 8.098, 24.804], [2.666, 4.594, 24.814], [7.917, 4.594, 24.806], [9.285, 4.593, 23.337], [6.615, 2.842, 24.443], [9.285, 8.096, 23.335], [9.208, 4.707, 21.225], [9.095, 1.169, 21.227], [4.404, 2.984, 19.128], [1.37, 6.344, 24.444], [6.622, 6.345, 24.435], [1.557, 4.347, 20.599], [7.858, -0.642, 22.854], [5.467, 1.097, 24.872], [-0.006, 5.031, 19.614], [8.399, 4.665, 17.366], [2.609, 2.837, 22.863], [6.46, 4.49, 17.691], [1.362, -0.654, 24.451], [8.225, 6.06, 15.989], [3.74, 7.893, 21.265], [4.005, 4.664, 21.108], [8.86, -0.53, 18.892], [2.662, 6.247, 20.726], [0.214, 1.095, 24.873], [5.138, 2.842, 23.059], [3.957, -0.063, 15.591], [2.94, 2.847, 20.599], [4.032, 4.595, 23.341], [-0.111, 2.842, 23.061], [5.477, 4.6, 24.864], [8.722, 8.118, 21.149], [9.104, 3.407, 18.954], [2.621, 6.347, 22.86], [5.136, -0.651, 23.059], [4.02, 1.096, 23.35], [6.823, 1.536, 19.767], [4.981, 0.765, 19.405], [4.502, 0.845, 17.453], [5.478, 8.093, 24.865], [4.851, 8.615, 16.123], [5.147, 6.346, 23.047], [6.741, 4.435, 20.56], [6.615, -0.652, 24.442], [0.939, 6.786, 19.946], [4.032, 8.096, 23.343], [8.032, -0.48, 20.548], [2.658, 1.098, 24.832], [7.844, 6.335, 20.734], [7.859, 2.836, 22.855], [5.283, 4.849, 19.266], [0.225, 4.598, 24.868], [2.464, 9.594, 16.503], [2.666, 8.098, 24.815], [3.948, 1.145, 21.112], [-0.112, -0.651, 23.06], [2.607, -0.642, 22.864], [2.759, 2.295, 17.185], [2.213, 6.711, 16.426], [1.364, 2.842, 24.45], [7.909, 1.097, 24.823], [6.141, 6.818, 19.84], [-0.101, 6.345, 23.051], [2.064, 1.906, 19.089], [7.872, 6.347, 22.85], [8.078, 2.848, 20.6], [3.471, 8.055, 17.323], [3.947, 9.248, 18.887], [0.224, 8.092, 24.866], [2.854, 4.263, 17.04], [6.067, -0.817, 20.222], [10.105, 8.21, 17.271], [8.751, 6.059, 18.95], [5.036, 8.088, 11.417], [7.885, 0.815, 16.71], [1.494, 7.571, 13.455], [3.768, 6.39, 18.922], [8.539, 6.5, 14.351], [0.369, 5.108, 17.634], [0.953, 2.268, 16.252], [4.995, 8.22, 20.013], [9.108, 3.418, 15.9], [5.104, 4.987, 14.947], [3.522, 1.846, 15.403], [1.199, -0.615, 20.308]]}, "run_times": ["melt and quench of 2 cells with the learned potential PET-MAD, 64 runs (158 atoms): 3,193 to 6,081 s each on 4 vCPUs (AMD EPYC).", "r²SCAN relaxation, 125 runs (158 atoms): 126 to 1,366 s each on 16 vCPUs (AMD EPYC, Intel Xeon).", "HSE06 single point, 4 runs (158 atoms): 643 to 978 s each on 16 vCPUs (AMD EPYC, Intel Xeon)."]}